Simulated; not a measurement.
{"formula": "GaAl2N3", "space_group": "Cc", "property": "band gap", "method": {"name": "HSE06, without phonons or spin–orbit coupling, but for the values that name the coupling", "program": "dft"}, "notes": ["Coordinates of k are in the reciprocal axes of the conventional cell."], "values": {"band_gap_eV": 4.56, "gap_type": "indirect", "valence_top_at": "Γ", "conduction_bottom_at": "zone-boundary point k = (0, 1, 0)", "least_direct_gap_eV": 4.64, "least_direct_gap_at": "Γ", "band_gap_with_spin_orbit_eV": 4.55}, "measured": ["Measured on Al2GaN3 (alloy, P63mc): band gap 4.87 eV (film, optical transmittance and reflectance)."], "structure": {"cell": {"a": 5.403, "b": 9.359, "c": 5.404, "beta": 109.48}, "sites": [["Ga", "4a", 0, 0.0844, 0], ["Al", "4a", 0, 0.2512, 0.4998], ["Al", "4a", 0.4993, 0.0831, 0.4998], ["N", "4a", 0.3692, 0.4123, 0.118], ["N", "4a", 0.3716, 0.245, 0.6281], ["N", "4a", 0.3837, 0.083, 0.1286]], "relaxed_in": "r²SCAN", "starting_structure": "a calculated one from the Alexandria database"}, "ground_state": {"method": "r²SCAN", "program": "dft", "energy_above_hull_meV_per_atom": 18, "band_gap_eV": 3.86, "magnetic_order": "none"}, "notes_on_the_results": {"notes": ["The gap with spin–orbit coupling is HSE06's, less the 0.01 eV that the coupling takes from the gap in r²SCAN on this structure.", "The remaining notes are on the crystal's structure and ground state.", "Another structure of this formula, one from the Materials Project in space group Cm, lies 12 meV per atom below the crystal."], "on_the_method": {"known_error": "In our tests on crystals other than halides to which it gave 4 to 6 eV, HSE06 missed 14 measured band gaps by 0.4 eV on average, nearly always too narrow, and 28 edges of absorption by as much, either way."}}, "run_times": {"this_property": ["HSE06 single point with band energies (12 atoms, 36 k-points, bands at 3 k-points): 11 s on 16 vCPUs (AMD EPYC).", "r²SCAN+SOC single point with band energies (12 atoms, 80 k-points, with a search for the band edges over many further k-points): 17 s on 16 vCPUs (AMD EPYC).", "Together these used 7.5 vCPU-minutes.", "Of these, the runs added for a study of the band edges with spin–orbit coupling (methods run: r²SCAN+SOC) used 4.5 vCPU-minutes.", "A calculation may also rest on runs that weren't added for it."]}}